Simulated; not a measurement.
{"formula": "ScMg2Bi", "space_group": "P4/mmm", "property": "electric field gradients and quadrupole couplings", "method": {"name": "r²SCAN", "program": "dft", "known_error": "In our tests on 74 crystals, 83 quadrupole couplings of various elements lay typically 10% from the measured ones, and within 25% four times in five, though small ones can be far off."}, "notes": ["The gradients are for atoms at rest. Vzz is the tensor's principal value of largest size. A coupling is the size of eQVzz/h, for the isotope's tabulated quadrupole moment Q (Stone, IAEA, INDC(NDS)-0833, 2021, and for Bi arXiv:2503.19488). The gradients are calculated with harder PAW data than usual, which can change the gradients at elements other than Bi by about a tenth.", "Spin–orbit coupling is left out, which can move the gradients at and beside Bi. In our tests it moved some heavy elements' by next to nothing, and Bi's in Bi₂Se₃ by over half."], "caution": "Some of these results are doubtful; see the notes after them.", "values": {"sites": {"Sc": {"Vzz_1e21_V_per_m2": -1.37, "asymmetry": 0.0, "isotope": "45Sc", "quadrupole_coupling_size_MHz": 7.26, "highest_NQR_line_MHz": 1.56}, "Mg": {"Vzz_1e21_V_per_m2": -1.49, "asymmetry": 0.34, "isotope": "25Mg", "quadrupole_coupling_size_MHz": 7.18, "highest_NQR_line_MHz": 2.11}, "Bi": {"Vzz_1e21_V_per_m2": 38.7, "asymmetry": 0.0, "Vzz_axis": "along c", "isotope": "209Bi", "quadrupole_coupling_size_MHz": 395, "highest_NQR_line_MHz": 65.8}}}, "structure": {"cell": {"a": 4.431, "c": 4.751}, "sites": [["Sc", "1a", 0, 0, 0], ["Mg", "2e", 0, 0.5, 0.5], ["Bi", "1c", 0.5, 0.5, 0]], "relaxed_in": "r²SCAN", "starting_structure": "a calculated one from the Alexandria database"}, "ground_state": {"method": "r²SCAN", "program": "dft", "energy_above_hull_meV_per_atom": 147, "magnetic_order": "none"}, "notes_on_the_results": {"notes": ["By Löwdin's projections, Bi's p orbital along the axis of Vzz holds 1.43 electrons, and the two across it 1.46 each on average. These counts move charge from anions to cations, so they compare only between sites with like neighbours, and to about 0.03 electron. In our tests an imbalance of under 0.2 electron followed the gradient poorly.", "At Sc and Mg, a coarser mesh of k-points may change the gradient by up to a quarter, or by 0.04 × 10²¹ V/m² where it is small."]}, "run_times": {"this_property": ["r²SCAN single point with electric field gradients (4 atoms, 10,368 k-points, 800 eV cutoff): 15 s on 16 vCPUs (AMD EPYC).", "r²SCAN single point with electric field gradients (4 atoms, 4,056 k-points, 800 eV cutoff): 33 s on 4 vCPUs (AMD EPYC).", "r²SCAN single point (4 atoms, 2,304 k-points): 13 s on 4 vCPUs (Intel Xeon).", "Together these used 7.1 vCPU-minutes."]}}